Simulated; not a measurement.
{"formula": "InBr3", "space_group": "C2/m", "property": "relaxed structure and ground state", "method": {"name": "r²SCAN", "program": "VASP 6.6.1", "in_general": "The crystal is relaxed with density functional theory in VASP, a plane-wave PAW code, using r²SCAN, a meta-GGA functional, with spin. DFT starts from a learned potential's guess (PET-MAD or PET-OMat) where that lies near the starting structure, and from the starting structure too where the guess goes far. A few collinear magnetic orders are tried wherever a moment survives, and the relaxation keeps the starting symmetry unless such an order lowers it. All this is at 0 K, for perfectly ordered crystals, without zero-point energy, spin–orbit coupling, a Hubbard U or long-range dispersion forces. VASP gives the energies, forces and stresses, and our own optimiser moves the atoms and the cell, with the stress corrected for the finite cutoff."}, "structure": {"cell": {"a": 6.815, "b": 11.793, "c": 6.941, "beta": 108.43}, "sites": [["In", "4g", 0, 0.1666, 0], ["Br", "4i", 0.2222, 0, 0.237], ["Br", "8j", 0.248, 0.1762, 0.7649]], "relaxed_in": "r²SCAN", "starting_structure": "a measured one from the Crystallography Open Database", "before_relaxation": {"space_group": "C2/m", "cell": {"a": 6.646, "b": 11.641, "c": 6.633, "beta": 108.99}, "sites": [["In", "4g", 0, 0.1666, 0], ["Br", "4i", 0.2309, 0, 0.2462], ["Br", "8j", 0.2466, 0.1746, 0.7579]]}}, "values": {"volume_Å3_per_atom": 33.08, "density_g_per_cm3": 4.45, "formation_energy_eV_per_atom": -1.025, "cohesive_energy_eV_per_atom": 2.61, "band_gap_eV": 3.12, "least_direct_gap_eV": 3.26, "magnetic_order": "none"}, "measured": ["Measured at an unlisted temperature: a = 6.646 Å, b = 11.641 Å, c = 6.633 Å and β = 108.99° (Staffel and Meyer, Zeitschrift für anorganische und allgemeine Chemie 563, 27, 1988; COD 1539511). The relaxed volume is 9.1% larger. In the measured cell, the relaxed fractional coordinates put every atom within 0.07 Å of its measured place."], "notes_on_the_results": {"notes": ["Relaxed InBr₃: space group C2/m, 8 atoms in the primitive cell, 33.08 Å³ per atom, 4.45 g/cm³", "Neighbours: In has 6 Br at 2.70 Å [InBr₆ octahedron, angles 86 to 94°]. Br1 has 2 In at 2.70 Å (93° apart). Br2 has 2 In at 2.70 Å (94° apart). The shortest In–In distance is 3.93 Å.", "The strongest bonds, judged by their lengths, form layers, and the shortest contact between those is Br–Br at 4.08 Å.", "Formation energy: −1.025 eV per atom, from tetragonal In (space group I4/mmm) and solid Br₂ (space group Cmce).", "Cohesive energy: 2.61 eV per atom, from free atoms. The elements' own are In 2.40, Br 1.32. These all leave out spin–orbit coupling, which usually lowers a free atom's energy more than a bound one's, and so would probably lower the crystal's cohesive energy by up to about 0.17 eV per atom.", "Magnetism: no moments survive from a start with parallel spins.", "Band gap (r²SCAN): 3.12 eV, indirect, from the zone-boundary point k = (0, 1, 0) to Γ. The least direct gap is 3.26 eV, at Γ. Here k is in the reciprocal axes of the conventional cell."]}, "run_times": {"this_calculation": ["VASP, r²SCAN single point (8 atoms, 3×3×3 k-mesh, spin-polarised, light settings): 3.4 min on 4 vCPUs (Intel Xeon).", "The learned potential PET-OMat, finite-difference Hessian to precondition DFT's relaxation, 2 runs (8 atoms): 8 to 12 s each on 4 vCPUs (AMD EPYC).", "VASP, r²SCAN relaxation, 2 runs (8 atoms, 3 steps): 93 s (3×3×3 k-mesh) and 6.2 min (84 k-points) on 16 vCPUs.", "VASP, r²SCAN single point with band energies (8 atoms, 32 k-points, bands at 79 k-points): 9.7 min on 4 vCPUs (AMD EPYC).", "Together these used 3.0 vCPU-hours."]}}